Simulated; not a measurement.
{"formula": "C10H11Cl4GaN2", "space_group": "Cmc2_1", "property": "electric field gradients and quadrupole couplings", "method": {"name": "r²SCAN+rVV10", "program": "dft", "known_error": "In our tests on 74 crystals, 83 quadrupole couplings of various elements lay typically 10% from the measured ones, and within 25% four times in five, though small ones can be far off."}, "notes": ["The gradients are for atoms at rest. Vzz is the tensor's principal value of largest size. A coupling is the size of eQVzz/h, for the isotope's tabulated quadrupole moment Q (Stone, IAEA, INDC(NDS)-0833, 2021). A site's number counts its element's sites in the structure's order.", "Our tests had no ²H, and no ¹⁴N in a molecule. Where water or a CH₃, NH₃ or NH₄ group turns, a measured coupling is an average, and can be far smaller.", "The remaining notes are on the crystal's structure and ground state.", "In a crystal of molecules, the gap in r²SCAN+rVV10 was typically 35 to 45% narrower than by G₀W₀ in our tests."], "caution": "Some of these results are doubtful; see the notes after them.", "structure": {"cell": {"a": 8.959, "b": 11.793, "c": 13.327}, "sites": [["N", "4a", 0, 0.1468, 0], ["N", "4a", 0, 0.1491, 0.2023], ["H", "4a", 0, 0.122, 0.7114], ["H", "4a", 0, 0.1396, 0.488], ["H", "4a", 0, 0.1511, 0.1205], ["H", "8b", 0.2306, 0.1482, 0.205], ["H", "8b", 0.2301, 0.1468, 0.993], ["H", "8b", 0.2401, 0.1409, 0.3929], ["H", "8b", 0.24, 0.1284, 0.8073], ["Ga", "4a", 0, 0.4816, 0.0496], ["C", "4a", 0, 0.1296, 0.7924], ["C", "4a", 0, 0.1428, 0.4068], ["C", "8b", 0.1283, 0.1425, 0.9489], ["C", "8b", 0.1309, 0.1474, 0.2509], ["C", "8b", 0.134, 0.1441, 0.3544], ["C", "8b", 0.1334, 0.1337, 0.8452], ["Cl", "4a", 0, 0.3459, 0.611], ["Cl", "4a", 0, 0.49, 0.8859], ["Cl", "8b", 0.2018, 0.3955, 0.1014]], "relaxed_in": "r²SCAN+rVV10", "starting_structure": "a measured one from the Crystallography Open Database"}, "values": {"sites": {"N1": {"Vzz_1e21_V_per_m2": -8.01, "asymmetry": 0.24, "isotope": "14N", "quadrupole_coupling_size_MHz": 3.96, "highest_NQR_line_MHz": 3.21}, "N2": {"Vzz_1e21_V_per_m2": -2.81, "asymmetry": 0.58, "isotope": "14N", "quadrupole_coupling_size_MHz": 1.39, "highest_NQR_line_MHz": 1.24}, "H1": {"Vzz_1e21_V_per_m2": 2.85, "asymmetry": 0.03, "isotope": "2H", "quadrupole_coupling_size_MHz": 0.197, "highest_NQR_line_MHz": 0.15}, "H2": {"Vzz_1e21_V_per_m2": 2.84, "asymmetry": 0.03, "isotope": "2H", "quadrupole_coupling_size_MHz": 0.196, "highest_NQR_line_MHz": 0.149}, "H3": {"Vzz_1e21_V_per_m2": 1.19, "asymmetry": 0.35, "isotope": "2H", "quadrupole_coupling_size_MHz": 0.082, "highest_NQR_line_MHz": 0.069}, "H4": {"Vzz_1e21_V_per_m2": 2.73, "asymmetry": 0.09, "isotope": "2H", "quadrupole_coupling_size_MHz": 0.189, "highest_NQR_line_MHz": 0.146}, "H5": {"Vzz_1e21_V_per_m2": 2.77, "asymmetry": 0.08, "isotope": "2H", "quadrupole_coupling_size_MHz": 0.192, "highest_NQR_line_MHz": 0.148}, "H6": {"Vzz_1e21_V_per_m2": 2.84, "asymmetry": 0.05, "isotope": "2H", "quadrupole_coupling_size_MHz": 0.196, "highest_NQR_line_MHz": 0.149}, "H7": {"Vzz_1e21_V_per_m2": 2.85, "asymmetry": 0.05, "isotope": "2H", "quadrupole_coupling_size_MHz": 0.197, "highest_NQR_line_MHz": 0.15}, "Ga": {"Vzz_1e21_V_per_m2": 0.76, "asymmetry": 0.04, "isotope": "69Ga", "quadrupole_coupling_size_MHz": 3.16, "highest_NQR_line_MHz": 1.58}, "C1": {"Vzz_1e21_V_per_m2": 3.86, "asymmetry": 0.07}, "C2": {"Vzz_1e21_V_per_m2": 4.35, "asymmetry": 0.04}, "C3": {"Vzz_1e21_V_per_m2": 2.98, "asymmetry": 0.73}, "C4": {"Vzz_1e21_V_per_m2": -3.26, "asymmetry": 0.84}, "C5": {"Vzz_1e21_V_per_m2": 3.33, "asymmetry": 0.18}, "C6": {"Vzz_1e21_V_per_m2": 3.16, "asymmetry": 0.03}, "Cl1": {"Vzz_1e21_V_per_m2": 16.4, "asymmetry": 0.09, "Vzz_axis": "towards a neighbouring Ga", "isotope": "35Cl", "quadrupole_coupling_size_MHz": 32.4, "highest_NQR_line_MHz": 16.2}, "Cl2": {"Vzz_1e21_V_per_m2": 17.3, "asymmetry": 0.03, "Vzz_axis": "along c (towards a neighbouring Ga)", "isotope": "35Cl", "quadrupole_coupling_size_MHz": 34.2, "highest_NQR_line_MHz": 17.1}, "Cl3": {"Vzz_1e21_V_per_m2": 17.2, "asymmetry": 0.02, "Vzz_axis": "towards a neighbouring Ga", "isotope": "35Cl", "quadrupole_coupling_size_MHz": 33.9, "highest_NQR_line_MHz": 17.0}}}, "ground_state": {"method": "r²SCAN+rVV10", "program": "dft", "energy_above_hull_meV_per_atom": 172, "magnetic_order": "none"}, "notes_on_the_results": {"notes": ["By Löwdin's projections, Cl1's p orbital along the axis of Vzz holds 1.64 electrons, and the two across it 1.92 each on average; Cl2's p orbital along the axis of Vzz holds 1.63 electrons, and the two across it 1.92 each on average; Cl3's p orbital along the axis of Vzz holds 1.64 electrons, and the two across it 1.92 each on average. These counts move charge from anions to cations, so they compare only between sites with like neighbours, and to about 0.03 electron. In our tests such counts followed large changes of a gradient, but not always those of about 10%.", "Where the asymmetry is near 1, Vzz's sign and axis say little."]}, "run_times": {"this_property": ["r²SCAN+rVV10 single point with electric field gradients (56 atoms, 75 k-points): 23 s on 16 vCPUs (AMD EPYC).", "r²SCAN+rVV10 single point (56 atoms, 75 k-points): 29 s on 16 vCPUs (AMD EPYC).", "Together these used 14 vCPU-minutes."]}}